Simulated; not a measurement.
{"formula": "LaCrTeO6", "space_group": "P-31c", "property": "surface energy and band edges", "of": {"face": "(1 0 -1 0)", "termination": "Cr (out of CrTe), with half a plane of O at 0.19 Å, half a plane of O at 1.34 Å, Te (out of CrTe) at 1.49 Å and La2O4 at 2.99 Å beneath it as cut"}, "method": {"name": "r²SCAN+U (U = 1 eV on Cr) on a slab, with HSE06 for the band edges that are marked so", "program": "dft", "known_error": "Magnets with a gap are untested, and on ten faces of other crystals ionisation energies were on average 0.8 eV too low in r²SCAN and 0.4 eV off in HSE06, and up to 1.7 and 1.1 too low. No slab in those tests had a U."}, "notes": ["The slab was started in the crystal's magnetic order, and no other was tried at the face.", "The band edges are the crystal's own, and leave out the face's states in the gap.", "The moments are sizes, for each element's outermost atoms, however deep those lie. Each is within a sphere whose radius is about 0.4 of its atom's shortest bond, so a change in that bond at the face changes the value by that alone.", "The cut isn't flat, but goes round some atoms.", "The cut breaks 7.4 Cr–O (1.99 Å) and 7.4 La–O (2.45 Å) bonds per nm², for the two new faces together.", "With a U, the d or f electrons at a face may have several states, and no other was sought.", "The slab is bare and stoichiometric. A learned potential (PET-OMat) chose its cut and starting positions, from which r²SCAN+U relaxed it, with its middle held. A reconstruction may have been missed.", "The values leave out spin–orbit coupling.", "The remaining notes are on the crystal's structure and ground state.", "In our tests on oxides, the gap in r²SCAN with a U missed measured ones by 0.5 eV on average, and was about as often too wide as too narrow.", "r²SCAN+U can choose the wrong magnetic order, or give one to a crystal that really has none."], "values": {"surface_energy_J_per_m2": 1.29, "ionisation_energy_eV": 5.82, "electron_affinity_eV": 2.6, "ionisation_energy_hse06_eV": 6.7, "electron_affinity_hse06_eV": 2.2, "gap_at_face_eV": 2.15, "filled_surface_states_above_valence_top_eV": 0.11, "empty_surface_states_below_conduction_bottom_eV": 0.96, "tensile_surface_stress_averaged_over_directions_N_per_m": 0.0, "outer_atoms_move_out_from_slab_middle_A": {"Cr": -0.27}, "moment_within_spheres_of_topmost_atoms_μB": {"Cr": 2.29}, "their_moment_within_spheres_in_the_crystal_μB": {"Cr": 2.43}}, "structure": {"cell": {"a": 5.173, "c": 10.422}, "sites": [["La", "2b", 0, 0, 0], ["Cr", "2c", "1/3", "2/3", 0.25], ["Te", "2d", "2/3", "1/3", 0.25], ["O", "12i", 0.0089, 0.3757, 0.6462]], "relaxed_in": "r²SCAN+U (U = 1 eV on Cr)", "starting_structure": "a calculated one from the Materials Project", "slab": {"atoms": 108, "thickness_A": 26.9, "surface_cell": {"a": 5.17, "b": 10.42, "gamma": 90.0}}}, "ground_state": {"method": "r²SCAN+U", "program": "dft", "energy_above_hull_meV_per_atom": 0, "magnetic_order": "antiferromagnetic"}, "run_times": {"this_property": ["The learned potential PET-OMat, first guess at the structure, which DFT may not use (36 atoms): 10 s on 4 vCPUs (Intel Xeon).", "The learned potential PET-OMat, screening and relaxations of candidate slabs, 4 runs: from 92 s (at most 96 atoms, 1 face) to 18 min (at most 200 atoms, 9 faces) on 16 vCPUs, summing to 25 min.", "r²SCAN+U relaxation in a fixed cell, 6 runs (8 k-points, spin-polarised, cell with vacuum): from 62 s (36 atoms, 8 steps) to 5.8 min (108 atoms, 8 steps) on 16 vCPUs (AMD EPYC), summing to 17 min.", "r²SCAN+U single point, 12 runs (spin-polarised): from 13 s (36 atoms, 24 k-points) to 2.3 min (108 atoms, 8 k-points, cell with vacuum) on 16 vCPUs (AMD EPYC), summing to 10 min.", "r²SCAN+U single point with band energies, 5 runs (spin-polarised): from 9 s (36 atoms, 18 k-points, bands at 1 k-point) to 6.6 min (108 atoms, 8 k-points, bands at 22 k-points, cell with vacuum) on 16 vCPUs (AMD EPYC), summing to 16 min.", "HSE06 single point with band energies (36 atoms, 18 k-points, bands at 5 k-points, spin-polarised): 93 s on 16 vCPUs (AMD EPYC).", "HSE06 single point, 2 runs (spin-polarised, cell with vacuum): 21 min (36 atoms, 6 k-points) and 63 min (72 atoms, 3 k-points) on 16 vCPUs (AMD EPYC).", "HSE06 single point (72 atoms, 6 k-points, spin-polarised, cell with vacuum): 1.7 h on 32 vCPUs (AMD EPYC).", "Together these used 95 vCPU-hours.", "These runs were for 3 cuts of its faces together."]}}